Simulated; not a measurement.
{"film": "MoSi2", "face": "tetragonal MoSi₂(110)", "precursor": "MoI4", "co_reactants": ["SiH3Cl"], "about": "A calculated cycle of thermal atomic layer deposition (ALD), in growth on one face of the film itself, so it says nothing of nucleation on another material. Its values are calculated, and use a measurement only where they say so. The precursor and the process may never have been tried, and volatility wasn't calculated. * marks an adsorbed species, (g) a gas and (s) a solid. Formulas show which atoms are joined, and no multiple bonds.", "caveat": "In rev-vdW-DF2's tests of this slab with Cl, CO and an adatom, a finer k-mesh than the energies' moved an energy of adsorption by up to 0.005 eV (0.2%), a wider cell (where the site was the same) by 0.007 eV (0.3%), and more held layers by 0.04 eV (2.1%), where the percentages are of those energies' mean size. The film is taken to be this form of the crystal, though it may grow in another, or be amorphous.", "series": ["Thermal ALD on tetragonal MoSi₂(110) with SiH3Cl, in which the metal's precursor changes", "Thermal ALD on tetragonal MoSi₂(110) from MoI4, in which the co-reactant changes", "Thermal ALD from MoI4 and SiH3Cl, in which the film or its face changes"], "conditions": "MoI4 at 10 Pa for 2 s, then SiH3Cl at 100 Pa for 10 s, each followed by 5 s in vacuum.", "method": {"slab": "The slab was cut from the crystal at rev-vdW-DF2's lattice (a = 3.215, c = 7.867 Å), and is 6.8 Å thick, with its lowest 50% of atoms held and Mo and Si outermost. In rev-vdW-DF2 its surface energy is 8% above that of the lowest face that was tried, (112), at chemical potentials midway between those of the film's equilibria with its two neighbouring solids.", "dft": "Plane-wave PAW DFT in our DFT code. Each adsorbed fragment and each step was calculated alone on a slab about 11 to 14 Å wide. Learned potentials proposed poses and paths, and rev-vdW-DF2 gave the structures and the adsorbates' harmonic vibrations. r²SCAN+rVV10, optB88-vdW and RPBE are single points on those. optB88-vdW is close kin to rev-vdW-DF2, so their agreement shows little. RPBE has no dispersion, and can leave a molecule unbound on those structures, which acts as a false barrier to its landing, so its kinetics means little for bulky precursors.", "network": "The steps were listed by rule: the loss of each ligand, the scissions of small fragments, chosen transfers of H and of ligands, and the ways to volatile products. A step outside that list may be faster. A metal complex or silane that any of our cycles doses is taken only in the pose in which it lands, even where a step makes it on the face. Some have a form that is lower by 0.2 to about 2 eV, so such a step can be far too slow.", "rates": "Harmonic transition-state theory, on the adsorbates' own modes less a saddle's lowest, with those under 50 cm⁻¹ raised to that, and ideal gases with their full entropy. There's no tunnelling, and equivalent paths count once. Diffusion and a molecule's landing in its adsorbed state are assumed to have no barrier. An atom joins or leaves a solid, with no barrier, as a bare adatom. On a flat face a lone one usually lies well above the solid, so the last ligand may leave more easily at a real step or island. A metal atom can also do so with one of the face's O, as at a kink, and in a further run with one halogen. Either can give etching, which may or may not be real. Where DFT's layers of a compound film's own elements, or of Al or Zn, gather into islands, atoms also pass straight between those and the solids, which can speed etching as well as growth, though a step's values are a lone adatom's. Other atoms first have to leave theirs.", "simulation": "Our own mean-field rate equations, with 15 sites a nm² and nothing fitted to measurements, ran from the clean face for up to 100 cycles. Residues can go on building up for thousands, so even a growth that isn't marked as still changing may later fall, or stop. By-products never return, one with a metal, Si or B but no C or H leaves no faster than its vapour pressure in that functional allows (where it isn't also a reactant, and the calculated solids and 100 Pa of O2 can make it up; RPBE's is often many powers of ten above the others', and can give false etching), and the face keeps its structure. In a cycle, residues stay on top and block the face, and a solid that their chemical potentials favour is only noted. The precursor was also run by itself, on the steps that all its cycles on this face share, and once more with its metal's carbides, nitrides, oxides and phosphides free to grow and one atomic layer of the film within reach. Any carbon of its own can also become graphite, with no barrier, in a third such run, and in no other. In those three its own O, and its N except on a nitride, are crowded as its other fragments are. No other solid has a surface of its own, so the model can miss the growth of an oxide that ends a real window. The cycles ended sooner only where they repeated exactly, or were very slow to integrate. Any others are marked as still changing if their deposit varied by over 5% plus 0.005 atoms a nm² in the last 30, unless they swing. A swing's mean can depend on the time steps. The metal and each calculated compound of the film's two elements can grow, with no barrier to nucleation or to mixing, though a bare metal atom reaches a compound only through its pure solid, and one atomic layer of the earlier film can react in each cycle, or in the whole of a reactant's run by itself. Many windows rest on that depth. Si or B that nothing takes up stays adsorbed, so its dose limits itself by assumption. Bare foreign adatoms that are under 1e-20 a site name no solid, unless the face also holds islands of them, or bare carbon chains.", "crowding": "A fragment's binding weakens as in DFT's layers of it, or of one with the same two or more atoms other than H, and steeply beyond the densest, which a small cell can make too sharp for a large ligand. Any other, and NH3, is raised by the layer's spreading pressure times its van der Waals footprint, and if it's volatile by at most its binding. Any attraction in DFT's layers is left out, unless single atoms gather into islands. A gas with a calculated vapour pressure counts as volatile above 1e-4 Pa, a sharp switch that can itself start or stop the growth. Only this cycle's own layers lend their curves, so another cycle on this face may crowd the same fragment differently. A molecule that may lie on top of the layer takes almost no room, so one that evaporates slowly can pile up past a layer. A metal complex's saddle is raised as its reactants are, and any other by the mean of its two sides. There are no hydrogen bonds between unlike species, so NH3 and H2O are hindered too much. In 5678 of our rev-vdW-DF2 calculations of a fragment or a saddle in a layer of another, made after this rule was chosen, the mean rise was 0.52 eV, and 0.80 eV by this rule, whose mean error was 0.50 eV (77% of the rises' mean size). 40% of those layers were of O, CO, Cl or F, and 75% on pure metals. A full layer can jam, since a step's products need their whole size in it, which can give a false lack of growth. Growth can be very sensitive to those sizes: making one residue 7% smaller cut one cycle's a hundredfold, and giving fragments that differ only in H their own sizes, in place of one, moved some onsets by over 200 K, in several functionals alike. The model also assumes that H crowds only H, that bare metal atoms crowd only each other, that a co-reactant's own O, N, halogen, Si, B, Al or Zn species crowd only each other (but for O beside a halide or oxide precursor), and that all the rest crowd each other. In DFT's layers those groups do crowd each other. The assumption stands in for a real layer's defects and for reactions on top of it, so the groups' amounts can add up to more than a real face holds. One further run has a single group."}, "checks_against_measurements": ["This model missed our pass mark against published processes (70% of each outcome right, and temperatures within 50 K, better than guessing their median and 75% in order). So did an earlier version, whose cases guided its changes. It ran at its own doses, on flat faces, and is fitted to no case, but wasn't built blind to any. Growth counted, self-limited or not, at any temperature that the paper tried, unless one foreign solid stayed favoured. The figures are rev-vdW-DF2's. Its new cases are too few for a pass. Of 6 processes that grew the metal, it grew it in 3, but all of those are just old cases with one more dose. In 6 that grew an oxide or a nitride, it grew no metal, but nothing else either. For 7 precursors, its temperatures of decomposition were a mean 219 K from the published ones (42% of the absolute temperature; +162 K with its sign), or 120 K (23%; +40 K) if their carbon can become graphite, against 85 K for guessing their median. Many of the published ones are only upper bounds, and one is disputed. On the old cases, which are no test of the changes, it grew the metal in 19 of the 24 that did (RPBE in 4, and rev-vdW-DF2 in 2 if every adsorbate crowds every other), and wrongly in 3 of the 11 that didn't. It was off by 78 K (16%; +58 K) in 18 lowest reported temperatures of growth, against 47 K for guessing, and by 267 K (50%; +255 K) in 8 of decomposition, or 126 K (24%; +37 K) with graphite, against 86 K. Temperatures outside 50 to 650 °C count as those ends, and without graphite 9 of the 15 precursors didn't decompose below 650 °C. Most of the processes that grew the metal burn the ligands of Ru, Rh or Ir, and none confirms the model's growth from a chloride, or of a silicide or an aluminide.", "The model also missed our pass mark on published processes for Co, Cu, Ni, Pt, W and four nitrides, with no silicide or aluminide among them. They were listed beforehand, but the model was then changed after runs on closely related cycles, and a few weren't calculated. In rev-vdW-DF2 it grew the metal in 13 of 15 that did (7 if every adsorbate crowds every other, and 4 in RPBE), though two of those were only a Cu precursor's own decomposition. The count stayed at 13 until more of nitrogen's steps were added, which made it 14, but that came after these results had been seen, so the gain is no test. It grew the metal in just 2 of 12 more that had been set aside as poorer tests. It grew a conducting nitride in 2 of 10 that did, and only from 450 °C. Of 28 that gave an oxide, another nitride or nothing, it wrongly grew the conductor in 11 (4 with that crowding), and nothing in 14. With O₂ or O₃ as the only co-reactant, all 12 processes of Co, Cu, Ni and W really gave oxides, but it gave the metal in 7. It was off by a mean 122 K (23% of the absolute temperature; +89 K with its sign) in 11 lowest reported temperatures of growth, most of all on the nitrides, against 79 K for guessing their median. In 11 temperatures of decomposition, many only bounds and none on Cu or Ni, it was off by 264 K (51%; +264 K), or 135 K (26%; +84 K) with graphite, against 66 K. Those figures count as 650 °C the 2 that didn't grow below that, and the 7 that didn't decompose (1 with graphite).", "Against the tabulated enthalpies of 26 whole reactions of 12 precursors (halides, carbonyls and RuO₄), for each molecule of precursor, the mean absolute error was 1.57 eV (47% of the mean size) in rev-vdW-DF2, 1.59 (47%) in r²SCAN+rVV10, 1.94 (57%) in optB88-vdW and 1.76 (52%) in RPBE. Every one was too far uphill in every method, so the methods' spread doesn't show this error. VASP repeated three of them in all but RPBE, and was a further 0.05 to 0.36 eV uphill (2% to 13% of the error). In rev-vdW-DF2, 93 differences between them of over 0.3 eV (5.1 on average) were 15% off, and 95% had the right sign. So rev-vdW-DF2 missed our pass mark (0.5 eV and 15%). For 3 that burn two precursors' ligands, the mean absolute error was 5.53 eV (8.9% of the mean size) in rev-vdW-DF2, 4.46 (7.1%) in r²SCAN+rVV10, 5.67 (9.1%) in optB88-vdW and 4.88 (7.8%) in RPBE. So rev-vdW-DF2 missed our pass mark (the same).", "Against 15 barriers of small molecules on Ru, Rh, Ir and NiAl, derived from measurements (three are those of functionals that match molecular beams, one of them RPBE), the mean absolute error was 0.41 eV (46% of the mean size) in rev-vdW-DF2, 0.50 (55%) in r²SCAN+rVV10, 0.35 (39%) in optB88-vdW and 0.16 (18%) in RPBE. On average rev-vdW-DF2 put the 7 from the gas 0.56 eV (77%) too low, the 5 splittings on the surface 0.29 eV (31%) too low and the 3 recombinations 0.28 eV (22%) too high. In rev-vdW-DF2, 29 differences between them of over 0.2 eV (0.87 on average) were 58% off, and 86% had the right sign. So rev-vdW-DF2 missed our pass mark (0.2 eV and 25%, with differences under 50% off and 85% right in sign). RPBE met it. Trends between faces are barely tested. No measured case had a halogen, a precursor or a large ligand, or was on Mo or a silicide.", "Against 9 binding energies of H, O and small molecules on Ru, Rh and Ir, derived from measurements, the mean absolute error was 0.33 eV (29% of the mean size) in rev-vdW-DF2, 0.49 (43%) in r²SCAN+rVV10, 0.33 (29%) in optB88-vdW and 0.29 (25%) in RPBE. In rev-vdW-DF2, all of them were too strong. RPBE's error is mostly that of NH₃ and two alkanes, which it binds too weakly or not at all. In rev-vdW-DF2, 7 differences between them of over 0.2 eV (0.61 on average) were 25% off, and 100% had the right sign. So rev-vdW-DF2 missed our pass mark (0.2 eV and 25%, with differences under 50% off and 85% right in sign). Trends between faces are barely tested. No measured case had a halogen, a precursor or a large ligand, or was on Mo or a compound."], "this_network": {"fragments": 48, "steps": {"with a saddle": 56, "with no saddle on their lowest proposed path": 7, "with an estimated top": 3, "dropped, since a fragment of theirs falls apart by itself": 2}, "layers": 8}, "how_steps_are_given": "Each functional's list is the reaction energy and the barrier (electronic, in eV), and log10 of the rate constant per second at 200, 300 and 400 °C. All are for the bare face, and count from reactants that lie apart, so crowding changes them. A rate is the constant times each reactant's coverage, and a landing's is for one site at its dose's pressure. The bonds and the prefactor are rev-vdW-DF2's, and the prefactor goes with the electronic barrier at 300 °C. The lists of fastest steps rank only scissions, chosen transfers and desorption, and not additions or most other reverse steps, which may be faster.", "cycle": {"simulation": "rev-vdW-DF2's at 375 °C", "outcome": "unlimited growth", "its last cycle's balance for each Mo atom, to two figures, without traces but with side reactions, which an endless supply of gas can make huge": "MoI4(g) + 4 SiH3Cl(g) → MoSi2(s) + 2 SiCl2(g) + 6 H2(g) + 1.9 I2(g) + 0.17 I(g)", "doubt": "For its gases to leave at 375 °C, the model's crowding has to weaken their binding: I2's by at least 1.4 eV. On a real face they may stay, or react in another way.", "route": "One closed route along that cycle's net flows, for one unit of MoSi2. Others run beside it, so its net reaction needn't be the balance.", "net": {"reaction": "MoI4(g) + 4 SiH3Cl(g) → MoSi2(s) + 2 SiCl2(g) + 6 H2(g) + 2 I2(g)", "electronic energy, and free energy at 200, 300 and 400 °C with each gas at 1 bar, in eV": {"rev-vdW-DF2": [1.79, -1.09, -1.63, -2.17], "r²SCAN+rVV10": [3.04, 0.15, -0.38, -0.92], "optB88-vdW": [2.45, -0.44, -0.97, -1.51], "RPBE": [2.44, -0.44, -0.98, -1.51]}, "agreement": "The functionals agree on the sign at 300 °C, where they differ by up to 1.25 eV, or 126% of its mean size.", "by_other_methods": {"about": "Enthalpy at 298 K, partly from measurement. The gases and the solid's free atoms are in each method, in Gaussians, with rev-vdW-DF2's vibrations. The atoms condense by their elements' measured enthalpies of sublimation (CRC Handbook, 2000), and a compound forms from its elements in rev-vdW-DF2. It has no spin–orbit coupling, whose lowering of a heavy atom would put deposition further downhill. No rate or simulation uses it. Against the tabulated enthalpies of 12 reductions of gaseous halides and oxides by H₂, the mean absolute error was 0.46 eV (20% of the mean size) in ωB97M-V, 0.55 (23%) in ωB97M(2) and 0.35 (15%) in CCSD(T). So ωB97M-V missed our pass mark (0.5 eV and 15%). On the 26 reactions by which the slabs' methods were checked, the mean absolute error was 0.72 eV (21% of the mean size) in ωB97M-V, 0.85 (25%) in ωB97M(2) and 0.32 (9.4%) in CCSD(T). On the 3 that burn ligands, the mean absolute error was 1.68 eV (2.7% of the mean size) in ωB97M-V, 1.68 (2.7%) in ωB97M(2) and 0.32 (2.1%) in CCSD(T) (on the 1 that gave a value). No scored case had Rh or Ir.", "enthalpy_at_25_°C_eV": {"CCSD(T)": 1.42, "ωB97M-V": 1.06, "ωB97M(2)": 1.87}}}, "doses": [{"dose": "MoI4", "sum": "MoI4(g) + 2 Si* → MoSi2(s) + 2 I2(g)", "steps": [{"step": "MoI4(g) → MoI4*", "rev-vdW-DF2": [-6.08, 0.0, 3.5, 3.5, 3.4], "r²SCAN+rVV10": [-6.12, 0.0, 3.5, 3.5, 3.4], "optB88-vdW": [-5.9, 0.0, 3.5, 3.5, 3.4], "RPBE": [-3.82, 0.0, 3.5, 3.5, 3.4]}, {"step": "MoI4* → MoI3* + I*", "rev-vdW-DF2": [0.32, 0.53, 7.4, 8.4, 9.1], "r²SCAN+rVV10": [0.51, 0.58, 6.9, 7.9, 8.7], "optB88-vdW": [0.26, 0.47, 8.1, 8.9, 9.5], "RPBE": [0.15, 0.5, 7.8, 8.7, 9.3], "bonds_at_the_saddle": "Mo–I 4.63 Å", "log10_prefactor": 13.1}, {"step": "MoI3* → MoI2* + I*", "rev-vdW-DF2": [0.29, 0.56, 6.4, 7.4, 8.1], "r²SCAN+rVV10": [0.29, 0.56, 6.4, 7.4, 8.1], "optB88-vdW": [0.26, 0.57, 6.3, 7.3, 8.1], "RPBE": [0.21, 0.57, 6.3, 7.4, 8.1], "bonds_at_the_saddle": "Mo–I 5.69 Å", "log10_prefactor": 12.4}, {"step": "MoI2* → MoI* + I*", "rev-vdW-DF2": [0.67, 0.78, 4.4, 5.9, 6.9], "r²SCAN+rVV10": [0.75, 0.94, 2.8, 4.5, 5.7], "optB88-vdW": [0.64, 0.76, 4.6, 6.0, 7.0], "RPBE": [0.61, 0.79, 4.4, 5.8, 6.8], "bonds_at_the_saddle": "Mo–I 3.81 Å", "log10_prefactor": 12.7}, {"step": "MoI* → Mo* + I*", "rev-vdW-DF2": [0.58, 0.71, 5.2, 6.5, 7.4], "r²SCAN+rVV10": [0.72, 0.86, 3.6, 5.2, 6.3], "optB88-vdW": [0.55, 0.69, 5.4, 6.7, 7.6], "RPBE": [0.57, 0.7, 5.3, 6.6, 7.5], "bonds_at_the_saddle": "Mo–I 3.88 Å", "log10_prefactor": 12.8}, {"step": "2 I* → I2(g)", "times": "2", "note": "No minimum was found for I2*, whose pieces stand for it.", "rev-vdW-DF2": [3.54, 3.54, -21.6, -15.2, -10.7], "r²SCAN+rVV10": [3.71, 3.71, -23.4, -16.7, -12.0], "optB88-vdW": [3.59, 3.59, -22.1, -15.6, -11.1], "RPBE": [2.68, 2.68, -12.4, -7.6, -4.3], "log10_prefactor": 15.9}, {"step": "Mo* → Mo(s)", "reaction_energy_eV": {"rev-vdW-DF2": -1.89, "r²SCAN+rVV10": -2.04, "optB88-vdW": -1.8, "RPBE": -1.8}}, {"step": "1/2 Mo(s) + Si* → 1/2 MoSi2(s)", "times": "2", "reaction_energy_eV": {"rev-vdW-DF2": -0.36, "r²SCAN+rVV10": -0.43, "optB88-vdW": -0.25, "RPBE": -0.44}}]}, {"dose": "SiH3Cl", "sum": "4 SiH3Cl(g) → 2 SiCl2(g) + 6 H2(g) + 2 Si*", "steps": [{"step": "SiH3Cl(g) → SiH3Cl*", "times": "4", "rev-vdW-DF2": [-1.61, 0.0, 5.0, 5.0, 4.9], "r²SCAN+rVV10": [-1.63, 0.0, 5.0, 5.0, 4.9], "optB88-vdW": [-1.52, 0.0, 5.0, 5.0, 4.9], "RPBE": [-0.71, 0.0, 5.0, 5.0, 4.9]}, {"step": "SiH3Cl* → SiH2Cl* + H*, with no saddle by assumption", "times": "4", "note": "Many starts of SiH3Cl* fell apart as they relaxed on the learned potential PET-MAD, so the simulation lets it split and rejoin with no saddle, beside any path that has one. DFT didn't test that.", "reaction_energy_eV": {"rev-vdW-DF2": 0.14, "r²SCAN+rVV10": 0.14, "optB88-vdW": 0.14, "RPBE": 0.02}}, {"step": "SiH2Cl* → SiHCl* + H*", "times": "4", "rev-vdW-DF2": [-0.11, 0.24, 10.9, 11.3, 11.5], "r²SCAN+rVV10": [-0.18, 0.23, 10.9, 11.3, 11.6], "optB88-vdW": [-0.06, 0.27, 10.6, 11.0, 11.3], "RPBE": [-0.09, 0.32, 10.1, 10.6, 11.0], "bonds_at_the_saddle": "Si–H 2.83 Å", "log10_prefactor": 13.4}, {"step": "SiHCl* → SiCl* + H*", "times": "4", "note": "Its lowest proposed path had no saddle. Any further barrier is the height of a pose on that path over the lowest one.", "rev-vdW-DF2": [0.07, 0.07, 13.0, 13.1, 13.1], "r²SCAN+rVV10": [0.12, 0.12, 12.8, 13.0, 13.1], "optB88-vdW": [0.05, 0.05, 13.0, 13.1, 13.1], "RPBE": [0.07, 0.07, 13.0, 13.1, 13.1], "log10_prefactor": 13.7}, {"step": "SiCl* → Cl* + Si*", "times": "2", "rev-vdW-DF2": [-0.42, 0.04, 11.9, 12.0, 12.0], "r²SCAN+rVV10": [-0.35, 0.18, 10.4, 10.7, 11.0], "optB88-vdW": [-0.45, 0.02, 12.1, 12.1, 12.2], "RPBE": [-0.19, 0.29, 9.3, 9.8, 10.2], "bonds_at_the_saddle": "Si–Cl 2.66 Å", "log10_prefactor": 12.3}, {"step": "SiCl* + Cl* → SiCl2*", "times": "2", "rev-vdW-DF2": [0.3, 0.42, 7.6, 8.4, 9.0], "r²SCAN+rVV10": [0.27, 0.44, 7.5, 8.3, 8.9], "optB88-vdW": [0.32, 0.44, 7.5, 8.3, 8.8], "RPBE": [0.35, 0.5, 6.8, 7.7, 8.4], "bonds_at_the_saddle": "Cl–Si 2.73 Å", "log10_prefactor": 12.2}, {"step": "SiCl2* → SiCl2(g)", "times": "2", "rev-vdW-DF2": [2.53, 2.53, -8.9, -4.4, -1.3], "r²SCAN+rVV10": [2.92, 2.92, -13.1, -7.8, -4.2], "optB88-vdW": [2.46, 2.46, -8.2, -3.8, -0.8], "RPBE": [1.74, 1.74, -0.6, 2.5, 4.6], "log10_prefactor": 17.8}, {"step": "2 H* → H2*", "times": "6", "rev-vdW-DF2": [-0.14, 0.15, 11.0, 11.3, 11.5], "r²SCAN+rVV10": [-0.21, 0.1, 11.5, 11.7, 11.8], "optB88-vdW": [-0.1, 0.22, 10.3, 10.7, 11.0], "RPBE": [-0.2, 0.11, 11.4, 11.6, 11.8], "bonds_at_the_saddle": "H–H 1.38 Å", "log10_prefactor": 12.6}, {"step": "H2* → H2(g)", "times": "6", "rev-vdW-DF2": [0.61, 0.61, 8.6, 9.6, 10.3], "r²SCAN+rVV10": [0.69, 0.69, 7.7, 8.9, 9.7], "optB88-vdW": [0.55, 0.55, 9.3, 10.1, 10.7], "RPBE": [0.38, 0.38, 11.1, 11.6, 12.0], "log10_prefactor": 15.0}]}]}, "competing_reactions": {"fastest_steps_of_each_reactant_and_ligand": {"MoI4*": [{"step": "MoI4* → MoI3* + I*", "values": "as above"}, {"step": "MoI4* + SiH3* → MoI3* + SiH3I*", "rev-vdW-DF2": [0.33, 0.52, 7.2, 8.2, 8.8], "r²SCAN+rVV10": [0.52, 0.52, 7.9, 8.7, 9.3], "optB88-vdW": [0.31, 0.52, 7.2, 8.1, 8.8], "RPBE": [0.22, 0.59, 6.5, 7.6, 8.3], "bonds_at_the_saddle": "Mo–I 3.50 Å, I–Si 3.00 Å", "log10_prefactor": 12.7}, {"step": "MoI4* + Si* → MoI3* + SiI*", "rev-vdW-DF2": [0.68, -0.1, 2.2, 3.8], "r²SCAN+rVV10": [0.93, 1.2, 0.0, 2.2, 3.8], "optB88-vdW": [0.66, 1.17, 0.3, 2.5, 4.1], "RPBE": [0.51, 1.0, 2.2, 4.1, 5.4], "bonds_at_the_saddle": "Mo–I 5.26 Å, I–Si 2.50 Å", "log10_prefactor": 12.8}, {"step": "MoI4* → MoI4(g)", "rev-vdW-DF2": [6.08, 6.08, -44.9, -33.8, -26.0], "r²SCAN+rVV10": [6.12, 6.12, -45.3, -34.1, -26.3], "optB88-vdW": [5.9, 5.9, -42.9, -32.2, -24.6], "RPBE": [3.82, 3.82, -20.8, -13.9, -9.1], "log10_prefactor": 19.7}], "SiH3Cl*": [{"step": "SiH3Cl* → SiH2Cl* + H*, with no saddle by assumption", "values": "as above"}, {"step": "SiH3Cl* → SiH2Cl* + H*", "rev-vdW-DF2": [0.14, 0.18, 11.9, 12.1, 12.2], "r²SCAN+rVV10": [0.14, 0.14, 12.5, 12.7, 12.8], "optB88-vdW": [0.14, 0.23, 11.3, 11.6, 11.8], "RPBE": [0.02, 0.11, 12.5, 12.6, 12.7], "bonds_at_the_saddle": "Si–H 2.37 Å", "log10_prefactor": 13.6}, {"step": "SiH3Cl* → SiH3* + Cl*", "rev-vdW-DF2": [-0.11, 0.12, 11.6, 11.8, 11.9], "r²SCAN+rVV10": [-0.1, 0.13, 11.4, 11.6, 11.8], "optB88-vdW": [-0.15, 0.12, 11.6, 11.8, 11.9], "RPBE": [-0.18, 0.13, 11.4, 11.6, 11.8], "bonds_at_the_saddle": "Si–Cl 2.78 Å", "log10_prefactor": 12.8}, {"step": "SiH3Cl* → SiH3Cl(g)", "rev-vdW-DF2": [1.61, 1.61, -0.3, 2.6, 4.6], "r²SCAN+rVV10": [1.63, 1.63, -0.6, 2.4, 4.4], "optB88-vdW": [1.52, 1.52, 0.6, 3.3, 5.2], "RPBE": [0.71, 0.71, 9.3, 10.5, 11.3], "log10_prefactor": 16.7}]}, "the_precursor_alone": {"about": "One dose and purge of the precursor on the clean face at 400 °C, in rev-vdW-DF2's simulation.", "gases_given_off_less_taken_up_per_nm2": {"MoI4(g)": -4.6, "I2(g)": 1.1, "I(g)": 0.072, "SiI4(g)": 0.066, "MoI3(g)": 0.053}, "left_on_each_nm2": {"SiI3*": 2.4, "MoI4*": 1.9, "SiI2*": 0.22, "MoI3*": 0.091}, "doubt": "For its gases to leave at 400 °C, the model's crowding has to weaken their binding: I2's by at least 1.3 eV. On a real face they may stay, or react in another way.", "one_of_its_routes": "MoI4(g) → MoI4*", "steps": [{"step": "MoI4(g) → MoI4*", "values": "as above"}]}, "by_thermodynamics": {"about": "Each reactant's most favourable overall reaction by itself or with the film, whatever its rate, among the calculated solids and this network's gases, by rev-vdW-DF2's free energy at 300 °C.", "MoI4": {"reaction": "8/7 MoSi2(s) + MoI4(g) → 3/7 Mo5Si3(s) + SiI4(g)", "electronic energy, and free energy at 200, 300 and 400 °C with each gas at 1 bar, in eV": {"rev-vdW-DF2": [-1.22, -1.12, -1.11, -1.08], "r²SCAN+rVV10": [-0.94, -0.85, -0.83, -0.81], "optB88-vdW": [-1.18, -1.09, -1.07, -1.05], "RPBE": [-0.91, -0.82, -0.8, -0.78]}, "agreement": "The functionals agree on the sign at 300 °C, where they differ by up to 0.31 eV, or 33% of its mean size."}, "SiH3Cl": {"reaction": "SiH3Cl(g) → 3/4 Si(s) + 1/4 SiCl4(g) + 3/2 H2(g)", "electronic energy, and free energy at 200, 300 and 400 °C with each gas at 1 bar, in eV": {"rev-vdW-DF2": [-0.21, -0.53, -0.59, -0.65], "r²SCAN+rVV10": [-0.18, -0.5, -0.56, -0.62], "optB88-vdW": [-0.17, -0.5, -0.56, -0.62], "RPBE": [-0.01, -0.33, -0.39, -0.45]}, "agreement": "The functionals agree on the sign at 300 °C, where they differ by up to 0.20 eV, or 38% of its mean size."}}, "decomposition_in_the_gas": {"method": "Single points in Gaussian bases in our DFT code, on PBE0-D3(BJ) structures, for the single steps that a search with the learned potential OrbMol-v2 found likeliest. Saddles have transition-state theory's rates, and bonds that break without one a ceiling, from rejoining at every collision. The rates are for 10 Pa of the vapour in 100 Pa of N2, and are forward ones alone, so less is lost where the products rejoin. Surfaces, chains and routes of several steps aren't counted, and can be far faster. Against 5 measured rates of silanes' and aluminium alkyls' eliminations at high pressure, the rates were off by a mean factor of 18.1 in ωB97M-V, 19.8 in PBE0-D3(BJ) and 86.0 in r²SCAN-D4. As free-energy barriers, in ωB97M-V, 8 differences between them of over 0.2 eV (0.68 on average) were 29% off, and 100% had the right sign. So ωB97M-V missed our pass mark (tenfold, with differences under 50% off and 85% right in sign). No transition metal's rate was checked, nor the slowing at low pressure. These rates aren't in the simulation.", "MoI4": {"fastest_at_400_°C": "MoI4 → MoI3 + I", "doubts": ["Some of these results are doubtful; see the notes after them."], "log10 of a ceiling on the calculated channels' forward rate per second at 200, 300 and 400 °C": {"ωB97M-V": [-5.8, -2.7, -0.6], "PBE0-D3(BJ)": [-8.7, -5.0, -2.5], "r²SCAN-D4": [-10.2, -6.2, -3.5], "ωB97M(2)": [-9.8, -5.8, -3.2], "CCSD(T)": [-8.4, -4.8, -2.3]}, "notes_on_the_results": {"doubts": ["ωB97M-V's energy of MoI4 → MoI3 + I is 27 kJ/mol below CCSD(T)'s 251 (both electronic), so the main value is unsure."]}}, "SiH3Cl": {"fastest_at_400_°C": "SiH3Cl → SiHCl + H2", "log10 of the calculated channels' forward rate per second at 200, 300 and 400 °C": {"ωB97M-V": [-16.1, -11.2, -7.7], "PBE0-D3(BJ)": [-14.9, -10.2, -6.9], "r²SCAN-D4": [-14.4, -9.8, -6.6], "ωB97M(2)": [-17.2, -12.1, -8.5], "CCSD(T)": [-16.5, -11.5, -8.0]}}}}, "simulated_growth": {"about": "Simulated every 25 °C. Growth is the metal's atoms a nm² in the last cycle, and counts from 0.15. It's unlimited, as in chemical vapour deposition, if it's over 30 or if a dose of the precursor by itself still deposits over a quarter as much after 200 to 1,900 s of it, on the shared steps, which lack any traps or routes that this cycle's add. That deposit may then still be changing, by tenfold or more. What one reactant deposits otherwise is named at about that share, and etching is a net loss of the metal. Such rates assume an endless supply of gas. Self-limited growth needn't be saturated, since the cycle may clear the residues that stop a reactant by itself. A window is where growth is self-limited, the metal's share of the deposit is within 9 at.% of the film's, the precursor doesn't go on depositing with its residues, and no foreign solid is named. One is named only if it's favoured at the end of every dose (in unlimited growth, of the precursor's), among the elements and the incomplete set of compounds, nearly all binary, that were calculated. The face also has to hold over one atom a nm² of each of its foreign elements, even if only in whole ligands, so a solid may be favoured within a window too. Of several, the one that gains most for each of its atoms is named, though another may be more stable. Where the cycles swing, and no solid passes that test in all of them, one that passes it in over half of them is named. All four functionals put every checked deposition from a halide, a carbonyl or RuO4 too far uphill, by about half of its enthalpy's mean size, so a lack of growth, or etching, may be false even where they agree.", "doubt": "Any metal from the precursor by itself grows at this compound face's rates, though it would soon cover the face, so such growth may be false. MoI3 leaves as fast as its vapour pressure in the model allows at 400 to 475 °C in rev-vdW-DF2; 425 to 575 °C in r²SCAN+rVV10; 425 to 500 °C in optB88-vdW. That rate is an upper bound, and the pressure can be several powers of ten off, so any etching, onset or end of growth there is unsure. In rev-vdW-DF2 MoI4's dose is over 10,000 times its vapour pressure at 50 to 75 °C, so it would probably just condense there. The model doesn't let it, so any growth there may be false.", "rev-vdW-DF2": {"outcomes": {"50 to 350 °C": "no growth of MoSi2", "375 to 475 °C": "unlimited growth", "500 °C": "unlimited growth; a dose converts or removes nearly all of the main solid within reach, so the amounts may depend on that assumed depth", "525 to 650 °C": "unlimited growth"}, "°C": [100, 150, 200, 250, 300, 350, 400], "Mo in a cycle": [0, 0, 0, 0, 0, 0.065, 0.68], "Si in a cycle": [0, 0, 0, 0, 0.0067, 0.13, 1.4], "Mo from the precursor alone": [0, 0, 0.023, 0, 0, 0.06, 0.59], "at_350_°C_where_the_cycles_give_no_growth": {"left_on_each_nm2": {"Si*": 16, "MoI4*": 2.0, "MoI3*": 0.084}, "most_limiting_step": "2 I* → I2(g), in the dose and purge of MoI4. Its barrier on the bare face is 3.54 eV. Made ten times faster both ways, it raises the growth a few cycles later from 0.065 to 0.2, the most of 13 tried that pile up no residue. Over the last 20 of 200 more cycles the mean growth is 0.2 with that haste, and 0.065 without."}}, "r²SCAN+rVV10": {"outcomes": {"50 to 450 °C": "no growth of MoSi2", "475 to 600 °C": "unlimited growth", "625 °C": "unlimited growth; a dose converts or removes nearly all of the main solid within reach, so the amounts may depend on that assumed depth", "650 °C": "unlimited growth"}, "°C": [100, 150, 200, 250, 300, 350, 400], "Mo in a cycle": [0, 0, 0, 0, 0, 0, 0.016], "Si in a cycle": [0, 0, 0, 0, 0, 0, 0.032], "Mo from the precursor alone": [0, 0, 0, 0.011, 0.005, 0, 0.013], "at_400_°C_where_the_cycles_give_no_growth": {"left_on_each_nm2": {"Si*": 16, "MoI4*": 2.0}, "most_limiting_step": "I* → I(g), in the dose and purge of MoI4. Its barrier on the bare face is 2.90 eV. Made ten times faster both ways, it raises the growth a few cycles later from 0.016 to 0.068, the most of 14 tried that pile up no residue. Over the last 20 of 200 more cycles the mean growth is 0.068 with that haste, and 0.016 without."}}, "optB88-vdW": {"outcomes": {"50 to 350 °C": "no growth of MoSi2", "375 to 450 °C": "unlimited growth", "475 to 500 °C": "unlimited growth; a dose converts or removes nearly all of the main solid within reach, so the amounts may depend on that assumed depth", "525 to 650 °C": "unlimited growth"}, "°C": [100, 150, 200, 250, 300, 350, 400], "Mo in a cycle": [0, 0, 0, 0, 0, 0.073, 1.0], "Si in a cycle": [0, 0, 0, 0, 0.0087, 0.15, 2.0], "Mo from the precursor alone": [0, 0, 0.0076, 0, 0, 0.068, 0.65], "at_350_°C_where_the_cycles_give_no_growth": {"left_on_each_nm2": {"Si*": 15, "MoI4*": 1.9, "MoI3*": 0.1}, "most_limiting_step": "2 I* → I2(g), in the dose and purge of MoI4. Its barrier on the bare face is 3.59 eV. Made ten times faster both ways, it raises the growth a few cycles later from 0.073 to 0.24, the most of 14 tried that pile up no residue. Over the last 20 of 200 more cycles the mean growth is 0.24 with that haste, and 0.073 without."}}, "RPBE": {"outcomes": {"50 to 225 °C": "no growth of MoSi2", "350 to 425 °C": "unlimited growth; a dose converts or removes nearly all of the main solid within reach, so the amounts may depend on that assumed depth", "450 to 650 °C": "unlimited growth"}, "°C": [100, 150, 200, 250, 300, 350, 400], "Mo in a cycle": [0, 0, 0, 0.32, 3.3, 10, 32], "Si in a cycle": [0, 0, 0, 0.63, 6.6, 20, 64], "Mo from the precursor alone": [0, 0, 0, 0.008, 0.24, 2.6, 24], "at_225_°C_where_the_cycles_give_no_growth": {"left_on_each_nm2": {"Si*": 14, "MoI4*": 1.1, "MoI3*": 0.94}, "most_limiting_step": "MoI* → Mo* + I*, in the dose and purge of MoI4. Its barrier on the bare face is 0.70 eV. Made ten times faster both ways, it raises the growth a few cycles later from 0.086 to 0.29, the most of 19 tried that pile up no residue. Over the last 20 of 200 more cycles the mean growth is 0.29 with that haste, and 0.086 without. It makes a bare adatom, which real growth may not need."}}, "rev-vdW-DF2, if every adsorbate crowds every other": {"50 to 650 °C": "no growth of MoSi2"}, "rev-vdW-DF2, if a metal atom can join or leave the film with one halogen, as at a kink": {"50 to 325 °C": "no growth of MoSi2", "350 to 450 °C": "unlimited growth", "475 °C": "unlimited growth; a dose converts or removes nearly all of the main solid within reach, so the amounts may depend on that assumed depth", "500 to 650 °C": "unlimited growth"}}, "one_simulated_cycle": {"about": "Cycle 8 of rev-vdW-DF2's simulation at 375 °C, on each nm². Only the largest amounts are given.", "doses": [{"dose": "MoI4", "gases_given_off_less_taken_up": {"I2(g)": 0.35, "MoI4(g)": -0.24, "I(g)": 0.02, "MoI3(g)": 0.0084}, "left_after_its_purge": {"Si*": 16, "MoI4*": 1.9, "MoI3*": 0.1}, "change_in_solids": {"MoSi2(s)": 0.17}}, {"dose": "SiH3Cl", "gases_given_off_less_taken_up": {"H2(g)": 1.4, "SiH3Cl(g)": -0.9, "SiCl2(g)": 0.45, "I2(g)": 0.088, "I(g)": 0.018}, "left_after_its_purge": {"Si*": 16, "MoI4*": 1.9, "MoI3*": 0.078}, "change_in_solids": {"MoSi2(s)": 0.057}}]}, "simulated_window_up_to_400_°C": {"rev-vdW-DF2": "none", "r²SCAN+rVV10": "none", "optB88-vdW": "none", "RPBE": "250 to 325 °C", "agreement": "The functionals disagree on whether there is one.", "rev-vdW-DF2, if every adsorbate crowds every other": "none", "rev-vdW-DF2, if a metal atom can join or leave the film with one halogen, as at a kink": "none"}}